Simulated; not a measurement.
{"formula": "NbMo2Si6", "space_group": "C222", "property": "plasma frequency and Fermi velocity", "method": {"name": "r²SCAN", "program": "The DFT code and BoltzTraP2 26.3.1", "known_error": "In our tests on 28 metals, its plasma frequencies missed the measured ones by 13% in the median and were mostly too high, most of all in the magnets Fe and FeSn, at 1.7 and 2.6 times the measured."}, "notes": ["BoltzTraP2 interpolated the bands from 285 irreducible k-points. The sums over the Fermi surface are at 300 K, without spin–orbit coupling. The plasma frequency is Drude's, unscreened. All electrons are taken to have one mean free path λ, which isn't calculated. Correlations that make electrons heavier are left out."], "values": {"plasma_frequency_eV": 2.66, "rms_fermi_velocity_1e5_m_per_s": 3.89, "resistivity_times_mean_free_path_1e-16_ohm_m2": 28.4, "lowest_plasma_frequency_eV": 2.03, "highest_plasma_frequency_eV": 3.59, "resistivity_times_mean_free_path_along_best_axis_1e-16_ohm_m2": 15.2, "resistivity_times_mean_free_path_along_worst_axis_1e-16_ohm_m2": 52.5}, "structure": {"cell": {"a": 4.683, "b": 8.054, "c": 6.535}, "sites": [["Nb", "2a", 0, 0, 0], ["Mo", "4k", 0.25, 0.25, 0.6649], ["Si", "4g", 0, 0.3378, 0], ["Si", "8l", 0.2419, 0.418, 0.3349]], "relaxed_in": "r²SCAN", "starting_structure": "a calculated one from the Alexandria database"}, "ground_state": {"method": "r²SCAN", "program": "dft", "energy_above_hull_meV_per_atom": 32, "magnetic_order": "none"}, "notes_on_the_results": {"notes": ["The plasma frequency is 3.59 eV along c, 2.06 along b and 2.03 along a, with a root mean square of 2.66. On their own k-mesh, these sums have 0.25 states per eV and atom at the Fermi level.", "The resistivity times λ is 15.2 × 10⁻¹⁶ Ω m² along c, 48.0 along b and 52.5 along a, with a harmonic mean of 28.4."]}, "run_times": {"this_property": ["r²SCAN single point with band energies (9 atoms, 360 k-points, bands at 111 k-points): 19 s on 4 vCPUs (AMD EPYC).", "r²SCAN single point with band energies, 2 runs (9 atoms, 360 k-points): 12 s (bands at 320 k-points) and 14 s (bands at 285 k-points) on 16 vCPUs (AMD EPYC).", "BoltzTraP2, band interpolation and Boltzmann transport, 2 runs (9 atoms, 3 bands): 3 s (111 irreducible k-points) and 4 s (285 irreducible k-points) on 4 vCPUs (AMD EPYC).", "Together these used 8.7 vCPU-minutes."]}}